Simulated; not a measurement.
{"material": "amorphous Bi₄₀Ta₁₂Te₄₈ oxide", "nominal_atomic_percent": {"Bi": 13.99, "O": 65.03, "Ta": 4.2, "Te": 16.78}, "how_its_cells_were_made": "The learned potential PET-MAD-S 1.6 cooled 6 melts of about 99 atoms (starting temperature 3500 to 4400 K) at 76 to 98 K/ps, with its pressure corrected to DFT's, to 45% of their starting temperature, and then to 300 K in a few ps. VASP, in r²SCAN+rVV10 without spin, then relaxed each glass's atoms and volume at 0 K. Springs kept the hot anions from pairing. So fast a quench leaves more disorder than a real glass has, and the composition may really crystallise or unmix.", "cell": "Number 6 of 6. One cell's values scatter about the glass's.", "atoms_in_the_cell": {"Bi": 14, "O": 65, "Ta": 4, "Te": 17}, "structure": {"method": "A learned potential's quench, last relaxed in r²SCAN+rVV10 by our DFT code.", "cubic_cell_side_angstrom": 11.689, "positions_angstrom": {"Bi": [[8.29, 2.78, 0.83], [10.84, 9.08, 3.95], [7.73, 10.84, 10.39], [4.27, 3.23, 7.07], [7.2, 1.53, 4.94], [11.22, 1.93, 4.2], [8.06, 8.1, 6.19], [0.72, 2.92, 1.03], [3.16, 8.42, 5.0], [2.59, 5.48, 9.9], [9.57, 5.72, 3.83], [5.47, 11.36, 7.67], [11.12, 0.37, 10.02], [2.01, 9.25, 8.95]], "O": [[3.79, 10.52, 9.66], [6.33, 0.33, 9.46], [6.17, 6.58, 2.07], [0.0, 8.62, 11.42], [11.45, 6.61, 2.85], [5.98, 4.22, 8.99], [7.85, 10.47, 6.9], [3.84, 7.7, 1.31], [10.66, 11.32, 3.35], [5.7, 4.92, 6.42], [6.06, 1.82, 1.48], [1.51, 2.15, 3.11], [4.92, 6.74, 10.37], [10.49, 6.09, 10.47], [11.41, 11.31, 7.86], [1.67, 9.74, 1.52], [10.16, 7.34, 5.21], [10.33, 3.45, 0.14], [7.76, 11.23, 2.53], [9.12, 1.77, 2.47], [0.87, 4.26, 10.45], [6.98, 8.1, 0.03], [3.77, 3.57, 10.64], [9.13, 0.12, 8.89], [8.63, 4.13, 9.78], [1.88, 4.98, 1.6], [7.81, 6.35, 8.18], [2.76, 3.32, 5.36], [11.18, 3.79, 5.43], [2.5, 10.62, 7.03], [7.64, 6.25, 5.0], [3.96, 1.23, 8.45], [0.92, 5.85, 6.39], [4.86, 7.31, 4.1], [11.28, 0.82, 0.95], [1.67, 0.66, 10.09], [3.51, 8.03, 8.03], [1.21, 9.77, 4.61], [2.6, 8.26, 10.88], [8.11, 4.6, 2.09], [8.84, 0.47, 11.65], [10.92, 4.67, 8.09], [5.27, 2.86, 4.62], [0.79, 8.61, 6.9], [2.81, 4.57, 8.03], [10.93, 2.32, 9.38], [0.81, 0.82, 5.57], [3.66, 0.78, 4.1], [9.21, 1.19, 6.01], [7.78, 3.61, 4.99], [6.08, 10.89, 0.34], [8.39, 9.16, 4.18], [10.26, 8.62, 9.06], [6.26, 1.47, 6.8], [3.63, 0.07, 1.42], [3.72, 9.87, 3.51], [10.49, 10.17, 5.86], [11.34, 3.92, 2.62], [6.05, 4.57, 0.27], [2.39, 6.99, 3.44], [9.39, 9.71, 1.5], [8.69, 7.19, 2.2], [5.98, 8.81, 9.22], [5.84, 8.32, 6.55], [1.03, 6.97, 8.94]], "Ta": [[9.74, 0.06, 1.78], [0.83, 10.8, 6.28], [10.72, 4.1, 10.06], [9.46, 11.37, 7.06]], "Te": [[4.23, 6.37, 2.59], [5.68, 0.06, 1.94], [6.34, 4.82, 4.65], [5.2, 8.44, 11.1], [11.49, 7.13, 7.5], [7.76, 4.5, 8.14], [10.06, 7.89, 10.75], [5.29, 7.36, 8.11], [3.43, 2.62, 3.72], [0.63, 4.02, 6.92], [2.48, 11.13, 2.85], [7.57, 6.09, 0.92], [1.66, 8.02, 0.78], [7.76, 9.2, 2.4], [5.59, 3.29, 10.71], [3.51, 0.61, 10.21], [1.05, 5.29, 3.27]]}}, "density": {"method": "The volume that VASP's r²SCAN+rVV10 gave after the learned potential's quench.", "known_error": "It was 4% from the measured density (root mean square) in 45 oxide glasses and dense films.", "g_per_cm3": 7.13}, "thermal_conductivity": {"method": "Calculated by the harmonic theory of Allen and Feldman, in r²SCAN+rVV10 without spin, by our plane-wave PAW DFT code. That relaxed the cell's atoms again at its volume, to 0.003 eV/Å, and found its force constants by perturbation theory, at 500 eV and Γ. They were interpolated to 4×4×4 wavevectors, with the long-ranged forces of the Born charges. A mode's diffusivity sums its couplings to the others by the heat flux, and we gave that sum's delta function a Gaussian's standard deviation of 0.84 meV, which is four spacings of the lower half of the modes. The modes have Bose–Einstein statistics, and the structure is frozen at every temperature. Anharmonicity, the long free paths of sound waves, any electrons' heat and a film's interfaces are left out.", "known_error": "It usually reads low, and it failed its check on films. For about 55 bulk oxide glasses at room temperature, it gave a median 0.8 of the measured value, and 0.65 to 1.1 for eight in ten. About a quarter of those were measured as diffusivities, which we multiplied by our own heat capacities. For 19 oxide and nitride films the median was 0.8 too, but that range was 0.5 to 1.6, and it predicted the changes between one laboratory's films no better than assuming none. In–Zn and In–Ga–Zn oxides read 0.45 to 0.75, and no oxide of Hf or Zr could be checked. Other temperatures are nearly unchecked, and the cold values can be much lower still, as Si₃N₄'s was at 100 K.", "at_300_k_w_per_m_k": 0.537, "along_x_y_and_z_at_300_k_w_per_m_k": [0.582, 0.524, 0.504], "by_temperature_w_per_m_k": {"100 K": 0.306, "150 K": 0.395, "200 K": 0.459, "250 K": 0.504, "300 K": 0.537, "400 K": 0.578, "500 K": 0.6, "600 K": 0.614}}, "dielectric_response": {"method": "Perturbation theory in r²SCAN+rVV10 by our DFT code, on a shifted 2×2×2 mesh, with the ions' part from the harmonic modes at Γ. One soft mode can dominate that part in a cell.", "known_error": "These weren't themselves checked against measurements. In 356 oxide cells both constants were a median 2% above those of a method in VASP, whose static constant erred by about 25% against measured oxides. That one was 1.6 to 1.8 times too high for five of nine films with much La or Zr, and only 0.4 to 0.6 of the four highest measured constants, those of Nb₂O₅, SrTa₂O₆, LaLuO₃ and a bismuth borate.", "electronic_dielectric_constant": 4.89, "static_dielectric_constant": 32.3, "mean_born_charges_e": {"Bi": 4.51, "O": -2.45, "Ta": 6.13, "Te": 4.19}}, "run_times": ["r²SCAN+rVV10 relaxation, perturbation theory with a field and Allen–Feldman sums in our DFT code (100 atoms): 869 s on 16 vCPUs (AMD EPYC)."]}